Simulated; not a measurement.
{"formula": "Pd9Au2Bi4", "space_group": "P-3m1", "property": "optical response and colour of a metal", "method": {"name": "r²SCAN", "program": "dft", "known_error": "In our tests on 21 metals, its reflectance near 633 nm missed the measured one by 4 percentage points in the median, but by 19 to 28 in copper, TiN and AuAl₂, and in an earlier test by 38 in VN."}, "notes": ["The spectrum is that of independent particles, without local fields or spin–orbit coupling. The free electrons' damping isn't calculated, but taken as 0.1 eV. The transitions between bands are smeared by 0.1 eV, and their lifetimes, which would smooth peaks and dips, are left out.", "A reflectance is a flat surface's at normal incidence, and the colour is that of its mirror reflection in daylight. They and ε are means over polarisations. The film is free-standing and has that mean ε, and the sunlight is AM1.5G. The sphere is far smaller than the wavelength, and a value for a range is a mean over photon energy.", "The lowest plasmon is taken as the first energy at which ε₁ rises through zero with an ε₂ under 2, or under 5 if that zero is sharp. The strongest peak of energy loss can lie far higher. Over 8 eV ε₁ often grazes zero, so the plasmon can be many eV wide, and another zero could have counted. Its energy hasn't been tested against measurement."], "values": {"unscreened_plasma_energy_of_free_electrons_eV": 4.8, "least_unscreened_plasma_energy_over_polarisations_eV": 3.51, "polarisation_of_plasmon_and_onset": "across c", "lowest_plasmon_eV": 11.39, "interband_onset_eV": null, "reflectance_percent": {"450 nm": 54, "550 nm": 54, "633 nm": 56, "650 nm": 56}, "permittivity_at_633_nm": {"ε1": -1.4, "ε2": 20}, "interband_ε2": {"0.5 eV": 64, "0.75 eV": 43, "1 eV": 33, "1.25 eV": 25, "1.5 eV": 21, "2 eV": 20, "3 eV": 14, "5 eV": 6.7}, "plasmonic_quality_−ε1/ε2_at_633_nm": 0.07, "colour_CIELAB": {"L*": 79, "a*": 1, "b*": 1, "C*": 1}, "sunlight_absorbed_by_an_opaque_piece_percent": 39, "daylight_through_a_10_nm_film_percent": 23, "width_of_hyperbolic_range_eV": 0.0, "absorption_of_a_small_sphere_in_water_um2_per_um3": {"400 to 700 nm": 15, "700 to 1350 nm": 5.5}, "mean_interband_ε2_from_800_to_2500_nm": 35}, "structure": {"cell": {"a": 4.647, "c": 14.721}, "sites": [["Pd", "1a", 0, 0, 0], ["Pd", "2c", 0, 0, 0.1979], ["Pd", "2c", 0, 0, 0.4026], ["Pd", "2d", "1/3", "2/3", 0.074], ["Pd", "2d", "1/3", "2/3", 0.4612], ["Au", "2d", "1/3", "2/3", 0.2661], ["Bi", "2d", "1/3", "2/3", 0.6427], ["Bi", "2d", "1/3", "2/3", 0.8845]], "relaxed_in": "r²SCAN", "starting_structure": "a calculated one from the Alexandria database"}, "ground_state": {"method": "r²SCAN", "program": "dft", "energy_above_hull_meV_per_atom": 58, "magnetic_order": "none"}, "notes_on_the_results": {"notes": ["The free electrons' plasma energy is 4.80 eV (5.3 across c and 3.5 along c). The plasmon is given for light polarised across c, where the crystal conducts best. With the transitions between bands, the lowest plasmon lies at 11.39 eV, where that polarisation's ε₁ rises through zero and ε₂, with the free electrons' part, is 1.9.", "For light polarised across c, the ε₂ of the transitions between bands is already over 1 at 0.3 eV, the lowest energy that is looked at, so no onset is given. A clear window, in which it stays under 1 just above the plasmon, is looked for only where the plasmon lies under 5 eV.", "At 633 nm, by axis, ε is −4.1 + 20i across c and 4.1 + 21i along c. Depending on the polarisation, it reflects 58% across c and 52% along c, a contrast of 6 points.", "The absorption of a small sphere of it in water has no strong, clear peak between 0.5 and 5 eV, but rises to 76 μm² per μm³ by 5 eV. The sphere's plasmon needs ε₁ near −3.5 and a small ε₂.", "From 1.39 eV to 2.59 eV, ε₁ is negative for one polarisation and positive for another. But to count as hyperbolic it has to be larger in size than ε₂ in both, and no such range is 0.05 eV wide. Within that stretch it comes nearest at 1.62 eV, where ε is −7.2 + 21i across c and 5.4 + 20i along c."]}, "run_times": {"this_property": ["r²SCAN single point with independent-particle optics (15 atoms, 225 k-points, 259 bands, k·p interpolation between the k-points): 6.6 min on 4 vCPUs (Intel Xeon)."]}}